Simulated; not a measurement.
{"formula": "RbBC4N4", "space_group": "I4_1/a", "property": "Bader charges", "method": {"name": "r²SCAN, with Bader's analysis of the density", "program": "our DFT code", "known_error": "In our tests on over 100 crystals, our DFT code's and VASP's mean charges of an element differed by 0.01 e in the median, and by about 0.3 e at most, in perchlorates, where our DFT code's match a calculation with all the electrons."}, "notes": ["A Bader charge is not an oxidation state: in a salt it's usually smaller, and in an alloy it also counts how the atoms share the space.", "Our own script averages the atoms' charges, and gives any maximum of the density on a bond between two like atoms of a non-metal or metalloid to those atoms.", "The remaining notes are on the crystal's structure and ground state.", "The gap in r²SCAN is typically 20 to 30% too narrow, by our tests."], "values": {"mean_charges_e": {"Rb": 0.92, "B": 2.13, "C": 0.59, "N": -1.35}, "mean_basin_volumes_Å3": {"Rb": 27.9, "B": 1.9, "C": 11.7, "N": 23.0}}, "structure": {"origin_choice": 2, "cell": {"a": 7.118, "c": 14.642}, "sites": [["Rb", "4a", 0, 0.25, 0.125], ["B", "4b", 0, 0.25, 0.625], ["C", "16f", 0.109, 0.1023, 0.6863], ["N", "16f", 0.1902, 0.493, 0.2709]], "relaxed_in": "r²SCAN", "starting_structure": "a measured one from the Crystallography Open Database"}, "ground_state": {"method": "r²SCAN", "program": "our DFT code", "energy_above_hull_meV_per_atom": 393, "magnetic_order": "none"}, "notes_on_the_results": {"notes": ["The basins leave out 9% of the cell, where the density is under 0.001 electrons per bohr³."]}, "run_times": {"this_property": ["Our DFT code, r²SCAN single point with Bader charges (20 atoms, 128 k-points): 63 s on 4 vCPUs (AMD EPYC)."]}}